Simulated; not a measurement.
{"formula": "Ag5Mn2F12", "space_group": "C2/m", "property": "effective masses", "method": {"name": "r²SCAN+U without spin–orbit coupling or phonons, as the bare bands' conductivity masses, averaged over each edge's carriers at 300 K", "program": "The DFT code and BoltzTraP2 26.3.1"}, "notes": ["A carrier's mass is the harmonic mean over directions.", "The distance to the next band is the least at one k-point, among the states within 0.1 eV of the edge.", "A density-of-states mass is that of one band with both spins which would hold as many carriers.", "The moments are held in their order, which a real crystal may have lost at 300 K. Another order, even of nearly the same energy, can halve or double a heavy mass.", "Values are capped at 50 mₑ. A heavier mass is only rough, and the interpolation's noise can make it far too light.", "These masses can depend strongly on the U, and with the same U two codes differed by a quarter in one of our tests. Real carriers in such a crystal may hop as small polarons, which are left out.", "Coordinates of k are in the reciprocal axes of the conventional cell.", "The remaining notes are on the crystal's structure and ground state.", "r²SCAN+U can choose the wrong magnetic order, or give one to a crystal that really has none."], "caution": "Some of these results are doubtful; see the notes after them.", "structure": {"cell": {"a": 12.522, "b": 6.222, "c": 7.481, "beta": 109.2}, "sites": [["Ag", "2a", 0, 0, 0], ["Ag", "4i", 0.2925, 0, 0.0989], ["Ag", "4i", 0.304, 0, 0.6961], ["Mn", "4h", 0, 0.2495, 0.5], ["F", "4i", 0.009, 0, 0.6738], ["F", "4i", 0.4935, 0, 0.322], ["F", "8j", 0.1342, 0.2315, 0.0634], ["F", "8j", 0.1531, 0.2584, 0.5679]], "relaxed_in": "r²SCAN+U (U = 1.7 eV on Mn)", "starting_structure": "a calculated one from the Alexandria database"}, "values": {"electron_mass_mₑ": 3.5, "electron_masses_by_direction_mₑ": {"along b": 1.3, "at 4° from a": 16, "at 4° from the normal to the ab plane": "over 50"}, "electron_density_of_states_mass_mₑ": 7.1, "effective_density_of_conduction_states_at_300_K_per_cm3": 4.7e+20, "conduction_bottom_at": "near k = (0.11, 0.45, 0.21)", "distance_to_the_next_conduction_band_of_its_spin_eV": 0.29, "distance_to_the_conduction_bottom_of_the_other_spin_eV": 1.62, "hole_mass_mₑ": 2.7, "hole_masses_by_direction_mₑ": {"along b": 1.4, "along a": 2.5, "normal to the ab plane": "over 50"}, "hole_density_of_states_mass_mₑ": 2.8, "effective_density_of_valence_states_at_300_K_per_cm3": 1.2e+20, "valence_top_at": "zone-boundary point k = (1, 0, −0.5)", "distance_to_the_next_valence_band_of_its_spin_eV": 0.31, "distance_to_the_valence_top_of_the_other_spin_eV": 0.28}, "ground_state": {"method": "r²SCAN+U", "program": "dft", "energy_above_hull_meV_per_atom": 50, "magnetic_order": "ferrimagnetic", "kind_of_order_is_decided_in_this_method": false}, "notes_on_the_results": {"notes": ["Electrons, whose edge lies at a point near k = (0.11, 0.45, 0.21): 1.27 mₑ along b, 16.2 at 4° from a and 180 at 4° from the normal to the ab plane, with a harmonic mean of 3.52. Their density-of-states mass, that of one band with both spins which would hold as many carriers as all their valleys do, is 7.07 mₑ. At the edge's own wavevector, the next band of its spin lies 0.53 eV higher. Among the states within 0.1 eV of the edge, that vertical distance falls to about 0.29 eV. The other spin's edge lies about 1.62 eV higher.", "Holes, whose edge lies at the zone-boundary point k = (1, 0, −0.5): 1.37 mₑ along b, 2.49 along a and 470 normal to the ab plane, with a harmonic mean of 2.65. Their density-of-states mass, that of one band with both spins which would hold as many carriers as all their valleys do, is 2.78 mₑ. At the edge's own wavevector, the next band of its spin lies 0.40 eV lower. Among the states within 0.1 eV of the edge, that vertical distance falls to about 0.31 eV. The other spin's edge lies about 0.28 eV lower.", "HSE06 puts the conduction bottom at zone-boundary point k = (0.5, 0.5, 0), so the electrons' masses may differ from these.", "The gap of these bands, 0.41 eV, is well under HSE06's, 1.75, but HSE06 can overstate the gaps of such compounds, so either may be the nearer.", "The real crystal may be a metal, without these band edges.", "The remaining notes are on the crystal's structure and ground state.", "The magnetic order is undecided, since the lowest states are too close to rank with confidence.", "The gap depends on the order: in r²SCAN+U and on the same k-points, another state, with opposed spins and no net moment, has a gap that is 0.05 eV wider.", "The crystal has moments on Ag, which has no U, and in our tests on such compounds the gap in r²SCAN+U was typically a third of HSE06's."], "on_the_method": {"known_error": "We have no test on magnets or on bands as narrow as its electrons', whose masses depend strongly on the functional and the U, and whose real carriers often hop as small polarons."}}, "run_times": {"this_property": ["r²SCAN+U single point with band energies, 5 runs (19 atoms, 144 k-points, spin-polarised): from 16 s (bands at 1 k-point) to 3.7 min (bands at 320 k-points) on 16 vCPUs, summing to 6.6 min.", "BoltzTraP2, band interpolation and Boltzmann transport (19 atoms, 8 bands, 323 irreducible k-points): 5 s on 4 vCPUs (Intel Xeon).", "Together these used 1.8 vCPU-hours."]}}